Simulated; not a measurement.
{"formula": "LaSc2O4", "space_group": "Fd-3m", "property": "plasma frequency and Fermi velocity", "method": {"name": "r²SCAN", "program": "The DFT code and BoltzTraP2 26.3.1", "known_error": "In our tests on 28 metals, its plasma frequencies missed the measured ones by 13% in the median and were mostly too high, most of all in the magnets Fe and FeSn, at 1.7 and 2.6 times the measured."}, "notes": ["BoltzTraP2 interpolated the bands from 104 irreducible k-points. The sums over the Fermi surface are at 300 K, without spin–orbit coupling. The plasma frequency is Drude's, unscreened. All electrons are taken to have one mean free path λ, which isn't calculated. Correlations that make electrons heavier are left out."], "structure": {"origin_choice": 2, "cell": {"a": 9.286}, "sites": [["La", "8a", 0.125, 0.125, 0.125], ["Sc", "16d", 0.5, 0.5, 0.5], ["O", "32e", 0.2675, 0.2675, 0.2675]], "relaxed_in": "r²SCAN", "starting_structure": "a calculated one from the Alexandria database"}, "values": {"plasma_frequency_eV": 3.01, "rms_fermi_velocity_1e5_m_per_s": 3.42, "resistivity_times_mean_free_path_1e-16_ohm_m2": 18.8}, "ground_state": {"method": "r²SCAN", "program": "dft", "energy_above_hull_meV_per_atom": 140, "magnetic_order": "none"}, "notes_on_the_results": {"notes": ["On their own k-mesh, these sums have 0.42 states per eV and atom at the Fermi level.", "The remaining notes are on the crystal's structure and ground state.", "Another structure of this formula, one from Alexandria in space group Cmcm, lies 69 meV per atom below the crystal."]}, "run_times": {"this_property": ["r²SCAN single point with band energies, 2 runs (14 atoms, 6×6×6 k-mesh): 11 s (bands at 20 k-points) and 15 s (bands at 45 k-points) on 4 vCPUs (AMD EPYC).", "r²SCAN single point with band energies, 3 runs (14 atoms, 6×6×6 k-mesh): from 6 s (bands at 104 k-points) to 20 s (bands at 320 k-points) on 16 vCPUs (AMD EPYC), summing to 44 s.", "BoltzTraP2, band interpolation and Boltzmann transport, 3 runs (14 atoms, 4 bands): from 3 s (104 irreducible k-points) to 4 s (45 irreducible k-points) on 4 vCPUs (AMD EPYC), summing to 11 s.", "Together these used 14 vCPU-minutes."]}}